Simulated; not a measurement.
{"material": "amorphous SiO₂/largely crystalline HfO₂ with an oxide layer of 75% V and 25% Be", "family": "dipole layers between amorphous silica and largely crystalline hafnia", "design": {"dopant": "Be", "codopant": "V", "share": 75}, "added_cations_1e14_per_cm2": {"Be": 1.81, "V": 5.44}, "method": "Learned potentials made this structure. NEP89 quenched the two films, and PET-MAD relaxed them, and then, with every mass set to 25 u, melted the middle of the stack at 5000 K, held it at 3200 K for 4.5 ps, cooled it to 1400 K in 9 ps and then to 100 K, and relaxed it. r²SCAN at 500 eV (PAW, Γ point, dipole correction) then relaxed it for up to 12 steps, towards 0.12 eV/Å. Atoms tagged 0 stayed where the potentials put them, and those tagged 2 moved as one body. The undoped stacks' and crystalline oxides' values were calculated beforehand in the DFT code, with the same PAW files. A threshold shift is the vacuum step of a blank, which is the same stack with a layer of HfO₂, less this stack's.", "check_against_measurements": "This method missed its check: for six elements, differences between mean shifts were 0.32 V off, where 0.25 was allowed and predicting no change gives 0.44. That supports a large change's direction, and not its size. The other quantities are unchecked. No measured shift was compared for Be. No measured shift was compared for V.", "limits": "There is no silicon channel, gate metal or fixed charge, and the layer was put at the interface by hand. The potentials have no explicit long-range electrostatics. PET-MAD's energies favour large dipoles more than r²SCAN's do, so it probably exaggerates differences between layers. The slab's free faces can set its gap. The melt's height is fixed by an assumed volume for each oxide, which the added thickness mostly repeats.", "note": "This is one small glass. Its step scatters from glass to glass by 0.6 to 1.2 V, depending on the layer, so only the mean of many is a prediction. A state's shares are as the DFT code divides it among the atoms, and another division would give other shares.", "zero_of_the_shifts": "The blank only adds HfO₂ to HfO₂, which should shift nothing, yet its vacuum step lies 0.26 ± 0.05 V from that of the stack with no layer, for an unknown cause. So the zero of these shifts is unsure by about that much, and those from the blank were mostly more negative than the measured ones.", "threshold_shift_of_all_cells_V": {"mean": 0.0, "standard_error": 0.072, "cells": 127, "mean_from_the_stack_with_no_layer": 0.265}, "r2SCAN": {"vacuum_step_hafnia_less_silica_eV": -1.604, "slab_gap_eV": 2.395, "highest_filled_state_shares": {"O": 0.95, "Si": 0.0, "Hf": 0.04, "V": 0.0, "Be": 0.0}, "lowest_empty_state_shares": {"O": 0.28, "Si": 0.0, "Hf": 0.03, "V": 0.68, "Be": 0.01}, "threshold_shift_V": 0.012, "largest_force_left_eV_per_angstrom": 0.09, "dopants": {"Be": {"effective_coordination_number": 2.83, "oxygen_bond_angstrom": 1.54, "share_of_its_oxygens_on_Si": 0.5, "share_of_its_oxygens_on_Hf": 0.33}, "V": {"effective_coordination_number": 3.87, "oxygen_bond_angstrom": 1.711, "share_of_its_oxygens_on_Si": 0.09, "share_of_its_oxygens_on_Hf": 0.83}}, "Si_O_Si_bridges": 45, "oxygens_on_one_Si": 6, "O_O_bonds": 0}, "structure_from_the_learned_potentials": {"cell_angstrom": [10.5, 10.5, 29.0], "elements": "O O O Si O Si O Si O O O Si Si O Si O Si O O Si O O O Si Si O O O Si Si O Si O Si O Si O Si O Si O O Si O Si O O O O Si O O O O O O O O O O Si O Si O Si O O O O O Si O O O O O Hf O Hf Hf Hf Hf O O O O Hf O O Hf O O Hf O O Hf O O Hf O O O Hf O O O O Hf O Hf Hf O O O Hf O Hf O Hf O Hf O O Hf O O O O O O O O O O Hf Hf O Hf O Hf O O Hf O O V O O O O O O O O V V V V O O O O O O Be O Be O V", "tags": "0001011001011100000101101101110001101010100110110100101011000011010100011111211122112121222222122211211121212212221112121112222121121121221221121111111111111111111111111", "positions_angstrom": [[5.747, 2.725, 7.441], [1.735, 3.892, 5.472], [0.318, 4.396, 7.619], [6.409, 2.906, 8.911], [6.294, 5.914, 7.301], [4.936, 3.671, 11.541], [5.312, 6.576, 13.713], [0.259, 4.372, 5.992], [9.318, 0.576, 5.211], [7.471, 5.8, 12.368], [5.131, 6.697, 5.205], [9.848, 8.611, 11.023], [0.888, 4.774, 9.092], [0.792, 3.112, 11.939], [8.843, 1.992, 5.871], [10.344, 5.91, 5.588], [7.461, 5.685, 8.403], [9.013, 8.357, 5.851], [1.593, 8.544, 7.575], [6.881, 8.138, 10.222], [6.5, 4.325, 5.25], [5.805, 8.998, 9.366], [0.18, 9.803, 11.819], [5.953, 2.95, 5.852], [1.669, 7.83, 9.027], [6.094, 7.858, 11.619], [3.918, 0.04, 8.438], [10.191, 4.828, 10.215], [8.885, 6.316, 12.966], [4.291, 8.976, 8.766], [9.634, 3.344, 5.381], [9.035, 6.769, 6.053], [1.346, 0.962, 8.243], [2.088, 2.754, 11.011], [2.138, 1.177, 10.811], [6.416, 5.857, 5.672], [0.35, 8.284, 9.815], [2.049, 9.017, 6.092], [7.219, 1.632, 9.48], [10.226, 0.905, 8.274], [7.145, 6.636, 9.653], [4.352, 7.884, 7.544], [3.193, 3.701, 6.2], [1.646, 6.213, 8.971], [5.978, 6.371, 12.248], [0.735, 9.336, 5.235], [3.064, 8.389, 9.705], [3.391, 3.302, 11.794], [9.304, 1.963, 7.44], [8.362, 1.502, 10.618], [8.743, 6.346, 7.625], [9.842, 10.011, 7.547], [9.733, 4.931, 12.879], [4.4, 3.028, 5.287], [8.334, 8.862, 10.409], [3.531, 5.275, 6.681], [5.288, 3.24, 10.008], [5.061, 5.304, 11.495], [7.236, 1.981, 5.536], [2.794, 10.474, 6.2], [9.833, 9.723, 5.947], [7.792, 6.409, 5.097], [9.967, 3.956, 11.597], [8.741, 2.908, 11.344], [3.943, 6.858, 6.308], [9.691, 0.965, 9.817], [7.516, 4.09, 8.72], [9.683, 7.367, 12.027], [2.828, 7.73, 5.494], [3.059, 2.506, 7.323], [2.815, 0.906, 7.552], [7.716, 0.538, 11.798], [5.349, 2.148, 15.3], [2.069, 10.34, 13.135], [3.748, 3.748, 18.468], [0.064, 8.095, 17.854], [0.468, 5.721, 23.472], [0.46, 2.832, 18.392], [3.944, 2.971, 16.546], [9.147, 9.469, 18.364], [2.219, 8.386, 22.368], [7.467, 5.722, 23.472], [9.228, 2.878, 20.219], [2.134, 2.693, 20.196], [7.468, 6.974, 21.889], [2.46, 9.202, 17.028], [9.217, 8.385, 22.371], [7.501, 8.086, 18.06], [7.466, 4.25, 22.085], [5.714, 3.134, 22.374], [0.466, 9.5, 22.085], [9.216, 4.574, 23.9], [7.469, 0.469, 23.478], [7.465, 1.723, 21.897], [0.118, 0.448, 17.938], [0.467, 0.468, 23.479], [5.722, 9.822, 23.9], [2.217, 4.572, 23.902], [0.253, 1.504, 19.8], [5.054, 9.925, 16.602], [7.47, 9.503, 22.081], [8.232, 5.953, 16.662], [7.633, 1.805, 19.834], [8.175, 9.744, 16.438], [5.712, 1.766, 23.851], [4.383, 8.153, 18.454], [2.215, 7.014, 23.84], [0.45, 7.045, 19.691], [5.717, 7.017, 23.842], [3.966, 5.722, 23.47], [0.636, 1.987, 16.535], [3.964, 4.248, 22.082], [9.215, 9.82, 23.903], [9.219, 1.764, 23.851], [7.554, 7.894, 15.837], [9.05, 0.307, 19.968], [3.506, 6.745, 19.731], [2.214, 1.762, 23.853], [6.52, 0.746, 16.368], [5.714, 4.576, 23.896], [4.032, 2.056, 19.658], [2.002, 5.462, 20.244], [3.284, 0.248, 19.118], [2.215, 3.131, 22.377], [0.467, 6.973, 21.887], [3.967, 6.974, 21.887], [2.22, 9.82, 23.898], [5.726, 7.192, 16.259], [9.22, 7.015, 23.844], [9.436, 8.237, 20.13], [2.115, 8.137, 20.204], [0.467, 1.722, 21.895], [10.341, 5.37, 18.475], [4.969, 1.656, 17.788], [9.215, 3.134, 22.376], [1.778, 4.316, 18.606], [3.964, 1.723, 21.895], [5.72, 8.386, 22.368], [5.839, 2.692, 20.241], [3.969, 0.469, 23.478], [3.972, 9.502, 22.084], [5.542, 6.275, 19.603], [1.485, 7.495, 16.432], [0.467, 4.248, 22.085], [2.706, 1.222, 16.571], [4.634, 6.341, 15.266], [7.574, 1.238, 17.959], [1.975, 3.595, 16.522], [7.432, 1.406, 14.448], [9.639, 3.472, 16.275], [0.284, 5.958, 15.847], [6.695, 9.321, 14.268], [9.18, 9.836, 13.746], [4.604, 4.719, 15.728], [7.696, 10.463, 13.485], [0.597, 10.027, 13.882], [5.98, 7.803, 18.974], [9.663, 5.12, 16.799], [0.811, 8.69, 14.868], [5.844, 3.017, 12.687], [3.09, 6.987, 15.288], [6.006, 8.827, 20.268], [8.569, 7.06, 14.355], [2.302, 6.355, 17.982], [6.142, 2.382, 13.989], [0.369, 0.935, 14.847], [1.576, 0.098, 11.651], [1.908, 3.636, 9.634], [3.552, 10.365, 17.419]]}, "structure_after_r2SCAN": {"cell_angstrom": [10.5, 10.5, 29.0], "elements": "O O O Si O Si O Si O O O Si Si O Si O Si O O Si O O O Si Si O O O Si Si O Si O Si O Si O Si O Si O O Si O Si O O O O Si O O O O O O O O O O Si O Si O Si O O O O O Si O O O O O Hf O Hf Hf Hf Hf O O O O Hf O O Hf O O Hf O O Hf O O Hf O O O Hf O O O O Hf O Hf Hf O O O Hf O Hf O Hf O Hf O O Hf O O O O O O O O O O Hf Hf O Hf O Hf O O Hf O O V O O O O O O O O V V V V O O O O O O Be O Be O V", "tags": "0001011001011100000101101101110001101010100110110100101011000011010100011111211122112121222222122211211121212212221112121112222121121121221221121111111111111111111111111", "positions_angstrom": [[5.747, 2.725, 7.441], [1.735, 3.892, 5.472], [0.318, 4.396, 7.619], [6.4, 2.916, 8.906], [6.294, 5.914, 7.301], [4.909, 3.732, 11.487], [5.075, 6.624, 13.582], [0.259, 4.372, 5.992], [9.318, 0.576, 5.211], [7.404, 5.909, 12.515], [5.131, 6.697, 5.205], [9.847, 8.685, 11.035], [0.858, 4.816, 9.087], [0.772, 3.203, 11.961], [8.843, 1.992, 5.871], [10.344, 5.91, 5.588], [7.461, 5.685, 8.403], [9.013, 8.357, 5.851], [1.593, 8.544, 7.575], [6.906, 8.168, 10.181], [6.5, 4.325, 5.25], [5.836, 9.011, 9.305], [0.131, 9.885, 11.864], [5.953, 2.95, 5.852], [1.677, 7.863, 9.041], [6.09, 7.916, 11.567], [3.918, 0.04, 8.438], [10.16, 4.883, 10.209], [8.86, 6.421, 13.013], [4.304, 8.98, 8.753], [9.634, 3.344, 5.381], [9.035, 6.769, 6.053], [1.346, 0.962, 8.243], [2.053, 2.826, 11.017], [2.095, 1.249, 10.824], [6.416, 5.857, 5.672], [0.393, 8.359, 9.864], [2.049, 9.017, 6.092], [7.214, 1.65, 9.483], [10.226, 0.905, 8.274], [7.18, 6.648, 9.658], [4.352, 7.884, 7.544], [3.193, 3.701, 6.2], [1.615, 6.251, 8.974], [5.926, 6.442, 12.209], [0.735, 9.336, 5.235], [3.088, 8.392, 9.704], [3.36, 3.402, 11.774], [9.304, 1.963, 7.44], [8.371, 1.551, 10.608], [8.743, 6.346, 7.625], [9.842, 10.011, 7.547], [9.683, 5.017, 12.875], [4.4, 3.028, 5.287], [8.347, 8.912, 10.378], [3.531, 5.275, 6.681], [5.251, 3.237, 9.975], [5.104, 5.353, 11.379], [7.236, 1.981, 5.536], [2.794, 10.474, 6.2], [9.833, 9.723, 5.947], [7.792, 6.409, 5.097], [9.939, 4.035, 11.603], [8.738, 2.958, 11.338], [3.943, 6.858, 6.308], [9.695, 0.993, 9.819], [7.516, 4.09, 8.72], [9.641, 7.444, 12.032], [2.828, 7.73, 5.494], [3.059, 2.506, 7.323], [2.815, 0.906, 7.552], [7.736, 0.58, 11.79], [5.302, 2.523, 15.349], [2.023, 10.507, 13.162], [3.703, 4.069, 18.537], [0.048, 8.363, 17.89], [0.422, 6.038, 23.498], [0.384, 3.103, 18.42], [3.899, 3.301, 16.611], [9.128, 9.701, 18.41], [2.173, 8.702, 22.393], [7.421, 6.039, 23.498], [9.194, 3.21, 20.261], [2.063, 2.969, 20.214], [7.422, 7.291, 21.914], [2.486, 9.473, 17.117], [9.171, 8.702, 22.396], [7.511, 8.258, 18.091], [7.42, 4.567, 22.11], [5.668, 3.451, 22.4], [0.42, 9.817, 22.11], [9.17, 4.891, 23.925], [7.423, 0.786, 23.504], [7.419, 2.04, 21.922], [0.104, 0.7, 18.003], [0.421, 0.785, 23.504], [5.676, 10.139, 23.925], [2.171, 4.888, 23.928], [0.162, 1.796, 19.829], [5.055, 10.265, 16.692], [7.424, 9.82, 22.107], [8.198, 6.179, 16.688], [7.575, 2.224, 19.807], [8.034, 10.073, 16.563], [5.666, 2.083, 23.876], [4.457, 8.237, 18.407], [2.169, 7.331, 23.866], [0.446, 7.326, 19.728], [5.671, 7.334, 23.868], [3.92, 6.038, 23.496], [0.604, 2.263, 16.577], [3.918, 4.565, 22.108], [9.169, 10.137, 23.928], [9.173, 2.081, 23.876], [7.614, 8.132, 15.849], [8.875, 0.652, 19.886], [3.508, 6.98, 19.781], [2.168, 2.078, 23.879], [6.492, 1.163, 16.462], [5.668, 4.893, 23.922], [3.982, 2.359, 19.71], [1.966, 5.737, 20.297], [3.352, 0.507, 19.176], [2.169, 3.448, 22.403], [0.421, 7.29, 21.913], [3.921, 7.291, 21.912], [2.174, 10.136, 23.923], [5.768, 7.51, 16.065], [9.174, 7.332, 23.87], [9.43, 8.558, 20.163], [2.117, 8.396, 20.224], [0.421, 2.038, 21.921], [10.31, 5.645, 18.511], [4.929, 1.986, 17.843], [9.169, 3.45, 22.402], [1.717, 4.582, 18.662], [3.918, 2.039, 21.921], [5.674, 8.702, 22.394], [5.768, 3.028, 20.281], [3.923, 0.786, 23.503], [3.926, 9.818, 22.109], [5.56, 6.487, 19.765], [1.506, 7.774, 16.509], [0.421, 4.565, 22.111], [2.676, 1.522, 16.61], [4.584, 6.632, 15.216], [7.561, 1.996, 17.863], [1.928, 3.882, 16.591], [7.232, 1.493, 14.443], [9.65, 3.754, 16.255], [0.288, 6.246, 15.91], [6.745, 9.315, 14.139], [9.165, 10.103, 13.874], [4.526, 5.085, 15.866], [7.648, 10.572, 13.484], [0.563, 10.258, 13.951], [6.019, 7.977, 19.056], [9.655, 5.385, 16.822], [0.767, 8.96, 14.979], [5.802, 3.095, 12.65], [3.072, 7.34, 15.293], [5.954, 9.103, 20.274], [8.627, 7.216, 14.393], [2.257, 6.628, 18.051], [6.042, 2.535, 13.995], [0.369, 1.19, 14.893], [1.516, 0.186, 11.672], [1.871, 3.677, 9.63], [3.547, 10.693, 17.461]]}, "run_times": ["melt and quench of 2 cells with the learned potential PET-MAD, 64 runs (169 atoms): 3,076 to 5,686 s each on 4 vCPUs (AMD EPYC, Intel Xeon).", "r²SCAN relaxation, 127 runs (169 atoms): 107 to 1,197 s each on 16 vCPUs (AMD EPYC, Intel Xeon).", "HSE06 single point, 4 runs (169 atoms): 589 to 665 s each on 16 vCPUs (AMD EPYC)."]}